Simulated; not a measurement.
{"formula": "InBi", "space_group": "Fm-3m", "property": "plasma frequency and Fermi velocity", "method": {"name": "r²SCAN+rVV10", "program": "The DFT code and BoltzTraP2 26.3.1", "known_error": "In our tests on 28 metals, its plasma frequencies missed the measured ones by 13% in the median and were mostly too high, most of all in the magnets Fe and FeSn, at 1.7 and 2.6 times the measured."}, "notes": ["BoltzTraP2 interpolated the bands from 120 irreducible k-points. The sums over the Fermi surface are at 300 K, without spin–orbit coupling. The plasma frequency is Drude's, unscreened. All electrons are taken to have one mean free path λ, which isn't calculated. Correlations that make electrons heavier are left out."], "caution": "The crystal's structure or ground state is in some doubt; see the notes after the results.", "structure": {"cell": {"a": 6.219}, "sites": [["In", "4a", 0, 0, 0], ["Bi", "4b", 0.5, 0.5, 0.5]], "relaxed_in": "r²SCAN+rVV10", "starting_structure": "a calculated one from the Alexandria database"}, "values": {"plasma_frequency_eV": 8.32, "rms_fermi_velocity_1e5_m_per_s": 11.3, "resistivity_times_mean_free_path_1e-16_ohm_m2": 8.66}, "ground_state": {"method": "r²SCAN+rVV10", "program": "dft", "energy_above_hull_meV_per_atom": 60, "magnetic_order": "none"}, "notes_on_the_results": {"notes": ["On their own k-mesh, these sums have 0.62 states per eV and atom at the Fermi level.", "The remaining notes are on the crystal's structure and ground state.", "The crystal's relaxation began in space group Imm2 with 6 atoms in the primitive cell, and ended within 0.03 Å of the higher symmetry of space group Fm-3m.", "The crystal lies 60 meV per atom above another structure of this formula, one from the Materials Project in space group F-43m.", "Another structure of this formula, a measured one (COD 9008957) in space group P4/nmm, lies 47 meV per atom below the crystal.", "Spin–orbit coupling takes the ground state's density of states at the Fermi level from 0.61 to 0.46 per eV per atom."]}, "run_times": {"this_property": ["r²SCAN+rVV10 single point with band energies, 3 runs (2 atoms, 9×9×9 k-mesh): from 5 s (bands at 320 k-points) to 6 s (bands at 120 k-points) on 4 vCPUs (Intel Xeon), summing to 17 s.", "BoltzTraP2, band interpolation and Boltzmann transport, 2 runs (2 atoms, 3 bands): 7 s (56 irreducible k-points) and 9 s (120 irreducible k-points) on 4 vCPUs (AMD EPYC).", "Together these used 2.2 vCPU-minutes."]}}